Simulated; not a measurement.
{"material": "Ag(111) on SrO(110) (rock salt structure)", "family": "metal films on oxides and halides", "design": {"metal": "Ag(111)", "substrate": "SrO(110)"}, "interface": "Ag(111) on SrO(110) (rock salt structure)", "metal_structure": "fcc", "model": "A clean film on a clean face, at 0 K. It is strained to a common cell with at least six of its atoms to a layer, and never to a smaller one or a multiple of that, even where the two lattices match, so it usually meets the face at many different sites. The work of adhesion is the work to part them, or twice the metal's surface energy if that is less. The contact angle follows from it by the Young–Dupré equation.", "method": "r²SCAN+rVV10 with PAW at 450 eV, in the DFT code. The learned potential PET-MAD searched for the face's reconstruction and the film's placing, and DFT relaxed the lowest that it found, with the ceramic's lower half held and the film's outer layers rigid. There is no dipole correction. Each material's crystal and surface energy, and an insulator's band edges, were calculated once beforehand, and aren't among this design's timed runs.", "check_against_measurements": {"summary": "The work of adhesion was compared with published wetting, mostly read at second hand (Harding 1970, Ogino 1973, Li 1992, Gladkikh 2015, and others). Nearly all is of liquid drops, whose works were divided by 0.78, the median ratio of the liquids' measured tensions to the calculated surface energies. On 46 pairs, changes were 0.73 J/m² off, against 0.84 for predicting none, but changes of substrate alone were no better than predicting none, and Fe, Co and Ni on silica came out about 1 J/m² too low. So the least change is supported only for a change of metal. A single contact angle, fitted to all pairs, does better, at 0.60. Pairs that reacted in the laboratory were left out, though some are allowed here, such as Ti on MgO. The angle was not scored, and the height and the barrier are unchecked. Three pairs that were found later, on Y₂O₃ and BaTiO₃, were missed by 0.4 to 0.6 J/m², and leave those figures nearly as they are. Only 16 of the listed crystals were compared, so the rest are unchecked, as are films of Sb, Bi and compounds.", "properties": {"work of adhesion": {"bar": "missed, with an error in a change of 0.73 J/m² where at most 0.45 was allowed, and 73% of signs right where 80% were needed", "least_change_taken_as_resolved": "0.8 J/m²"}}, "failed": {"a work of adhesion's change between two substrates": "an error in a change of 0.68 J/m², against a bar of 0.45 and 0.60 for predicting no change"}}, "work_of_adhesion_J_per_m2": 1.07, "work_to_part_J_per_m2": 1.07, "work_to_part_before_sides_relax_J_per_m2": 1.31, "work_to_part_by_PET_MAD_J_per_m2": 0.75, "given_back_as_sides_relax_J_per_m2": {"film": 0.21, "ceramic": 0.03}, "contact_angle_degrees": 98, "metal_surface_energy_J_per_m2": 1.24, "ceramic_surface_energy_mean_of_both_faces_J_per_m2": 1.51, "first_layer_above_highest_ceramic_atom_angstrom": 2.6, "first_layer_to_nearest_ceramic_atom": {"Ag–O": {"least_angstrom": 2.34, "mean_angstrom": 3.27, "film_atoms": 10, "film_atoms_near_the_least": 4, "near_means_within_angstrom": 0.35}, "Ag–Sr": {"least_angstrom": 2.95, "mean_angstrom": 3.34, "film_atoms": 10, "film_atoms_near_the_least": 4, "near_means_within_angstrom": 0.35}}, "in_the_top_angstrom_of_a_cell_of_the_bare_face": "1 Sr and 1 O", "area_angstrom2": 74.7, "film_principal_strains": [0.0298, 0.009], "angle_as_laid_between_film_shortest_in_plane_bond_and_face_shortest_repeat_degrees": 0.0, "k_mesh": [5, 2, 1], "electron_barrier_with_HSE06_edges_eV": 2.13, "ceramic_HSE06_gap_on_its_mesh_eV": 4.79, "barrier_range_over_the_middle_atoms_eV": 0.75, "barrier_definition": "The bulk's HSE06 conduction edge, lined up on the electrostatic potential at the slab's middle atoms, less the slab's r²SCAN+rVV10 Fermi level. The range is the span of those atoms' line-ups. That span is between single sites of a thin, relaxed slab, and isn't the mean's error. In 173 test designs the innermost atoms alone moved the mean by at most about 0.25 eV.", "bulk_HSE06_and_r2SCAN_edges_seconds_on_16_CPUs": 6, "structure_relaxed_by_PET_MAD": {"cell_angstrom": [[0.0, 5.14, 0.0], [-14.539, 0.0, 0.0], [0.0, 0.0, 27.847]], "elements": ["O", "O", "O", "O", "Sr", "Sr", "Sr", "Sr", "O", "O", "O", "O", "Sr", "Sr", "Sr", "Sr", "O", "O", "O", "O", "Sr", "Sr", "Sr", "Sr", "O", "O", "O", "O", "Sr", "Sr", "Sr", "Sr", "O", "O", "O", "O", "Sr", "Sr", "Sr", "Sr", "Ag", "Ag", "Ag", "Ag", "Ag", "Ag", "Ag", "Ag", "Ag", "Ag", "Ag", "Ag", "Ag", "Ag", "Ag", "Ag", "Ag", "Ag", "Ag", "Ag", "Ag", "Ag", "Ag", "Ag", "Ag", "Ag", "Ag", "Ag", "Ag", "Ag", "Ag", "Ag", "Ag", "Ag", "Ag", "Ag", "Ag", "Ag", "Ag", "Ag"], "positions_angstrom": [[-10.905, 2.57, 5.587], [-7.27, 2.57, 5.587], [-3.635, 2.57, 5.587], [-0.0, 2.57, 5.587], [-10.905, 5.14, 5.5], [-7.271, 5.14, 5.5], [-3.636, 5.14, 5.5], [-0.001, 5.14, 5.5], [-9.088, 5.14, 7.137], [-5.453, 5.14, 7.137], [-1.818, 5.14, 7.137], [-12.723, 5.14, 7.137], [-9.088, 2.57, 7.178], [-5.453, 2.57, 7.178], [-1.818, 2.57, 7.178], [-12.722, 2.57, 7.178], [-10.904, 2.57, 9.046], [-7.27, 2.57, 9.046], [-3.635, 2.57, 9.046], [0.0, 2.57, 9.046], [-10.904, 0.0, 9.046], [-7.27, 0.0, 9.046], [-3.635, 0.0, 9.046], [0.0, 0.0, 9.046], [-9.089, 0.002, 10.922], [-5.447, 0.002, 10.903], [-1.819, 0.004, 10.896], [-12.73, 0.003, 10.904], [-9.087, 2.572, 10.926], [-5.44, 2.572, 10.901], [-1.816, 2.573, 10.894], [-12.734, 2.573, 10.902], [-10.94, 2.573, 12.586], [-7.239, 2.573, 12.587], [-3.616, 2.574, 12.577], [-0.022, 2.574, 12.578], [-10.918, 0.003, 12.607], [-7.257, 0.002, 12.607], [-3.624, 0.002, 12.601], [-0.011, 0.002, 12.603], [-7.646, 5.162, 15.559], [-6.223, 2.579, 14.872], [-10.461, 5.164, 15.554], [-9.061, 2.606, 15.074], [-13.324, 5.14, 15.45], [-11.902, 2.58, 14.881], [-16.334, 5.149, 15.408], [-14.838, 2.587, 14.921], [-19.331, 5.14, 15.457], [-17.833, 2.587, 14.92], [-7.582, 1.899, 17.603], [-6.136, 4.387, 17.744], [-10.528, 1.899, 17.602], [-9.056, 4.367, 17.772], [-13.427, 1.917, 17.502], [-11.974, 4.389, 17.74], [-16.323, 1.92, 17.485], [-14.874, 4.412, 17.684], [-19.221, 1.916, 17.505], [-17.774, 4.41, 17.687], [-7.599, 3.537, 19.994], [-6.146, 0.967, 19.994], [-10.507, 3.537, 19.994], [-9.053, 0.967, 19.994], [-13.415, 3.537, 19.994], [-11.961, 0.967, 19.994], [-16.323, 3.537, 19.994], [-14.869, 0.967, 19.994], [-19.23, 3.537, 19.994], [-17.777, 0.967, 19.994], [-7.599, 5.25, 22.347], [-6.145, 2.68, 22.347], [-10.507, 5.25, 22.347], [-9.053, 2.68, 22.347], [-13.415, 5.25, 22.347], [-11.961, 2.68, 22.347], [-16.323, 5.25, 22.347], [-14.869, 2.68, 22.347], [-19.23, 5.25, 22.347], [-17.777, 2.68, 22.347]]}, "structure_relaxed_by_DFT": {"cell_angstrom": [[0.0, 5.14, 0.0], [-14.539, 0.0, 0.0], [0.0, 0.0, 27.847]], "elements": ["O", "O", "O", "O", "Sr", "Sr", "Sr", "Sr", "O", "O", "O", "O", "Sr", "Sr", "Sr", "Sr", "O", "O", "O", "O", "Sr", "Sr", "Sr", "Sr", "O", "O", "O", "O", "Sr", "Sr", "Sr", "Sr", "O", "O", "O", "O", "Sr", "Sr", "Sr", "Sr", "Ag", "Ag", "Ag", "Ag", "Ag", "Ag", "Ag", "Ag", "Ag", "Ag", "Ag", "Ag", "Ag", "Ag", "Ag", "Ag", "Ag", "Ag", "Ag", "Ag", "Ag", "Ag", "Ag", "Ag", "Ag", "Ag", "Ag", "Ag", "Ag", "Ag", "Ag", "Ag", "Ag", "Ag", "Ag", "Ag", "Ag", "Ag", "Ag", "Ag"], "positions_angstrom": [[-10.905, 2.57, 5.587], [-7.27, 2.57, 5.587], [-3.635, 2.57, 5.587], [-0.0, 2.57, 5.587], [-10.905, 5.14, 5.5], [-7.271, 5.14, 5.5], [-3.636, 5.14, 5.5], [-0.001, 5.14, 5.5], [-9.088, 5.14, 7.137], [-5.453, 5.14, 7.137], [-1.818, 5.14, 7.137], [-12.723, 5.14, 7.137], [-9.088, 2.57, 7.178], [-5.453, 2.57, 7.178], [-1.818, 2.57, 7.178], [-12.722, 2.57, 7.178], [-10.904, 2.57, 9.046], [-7.27, 2.57, 9.046], [-3.635, 2.57, 9.046], [0.0, 2.57, 9.046], [-10.904, 0.0, 9.046], [-7.27, 0.0, 9.046], [-3.635, 0.0, 9.046], [0.0, 0.0, 9.046], [-9.087, 0.009, 10.918], [-5.442, 0.009, 10.899], [-1.817, 0.008, 10.89], [-12.732, 0.008, 10.898], [-9.086, 2.579, 10.924], [-5.438, 2.578, 10.894], [-1.816, 2.578, 10.882], [-12.735, 2.578, 10.893], [-10.95, 2.588, 12.587], [-7.223, 2.59, 12.59], [-3.608, 2.588, 12.573], [-0.023, 2.587, 12.572], [-10.923, 0.013, 12.588], [-7.253, 0.014, 12.589], [-3.619, 0.012, 12.583], [-0.015, 0.012, 12.584], [-7.647, 5.202, 15.508], [-6.234, 2.611, 14.861], [-10.463, 5.202, 15.502], [-9.056, 2.647, 15.15], [-13.318, 5.176, 15.4], [-11.883, 2.61, 14.862], [-16.334, 5.174, 15.363], [-14.829, 2.604, 14.902], [-19.339, 5.176, 15.406], [-17.833, 2.604, 14.9], [-7.576, 1.872, 17.562], [-6.138, 4.348, 17.644], [-10.54, 1.871, 17.56], [-9.058, 4.33, 17.67], [-13.435, 1.888, 17.463], [-11.977, 4.35, 17.64], [-16.326, 1.893, 17.443], [-14.875, 4.377, 17.589], [-19.218, 1.887, 17.467], [-17.779, 4.376, 17.592], [-7.602, 3.521, 19.88], [-6.148, 0.951, 19.88], [-10.51, 3.521, 19.88], [-9.056, 0.951, 19.88], [-13.418, 3.521, 19.88], [-11.964, 0.951, 19.88], [-16.325, 3.521, 19.88], [-14.872, 0.951, 19.88], [-19.233, 3.521, 19.88], [-17.779, 0.951, 19.88], [-7.602, 5.235, 22.233], [-6.148, 2.665, 22.233], [-10.51, 5.235, 22.233], [-9.056, 2.665, 22.233], [-13.418, 5.235, 22.233], [-11.964, 2.665, 22.233], [-16.325, 5.235, 22.233], [-14.872, 2.665, 22.233], [-19.233, 5.235, 22.233], [-17.779, 2.665, 22.233]]}, "run_times": ["search of a film's placings with PET-MAD (80 atoms): 41 s on 16 vCPUs (AMD EPYC).", "r²SCAN+rVV10 relaxation of a slab, 5 runs (40 to 80 atoms): 46 to 502 s each on 16 vCPUs (AMD EPYC, Intel Xeon).", "r²SCAN+rVV10 levels of a slab (80 atoms): 58 s on 16 vCPUs (AMD EPYC)."]}